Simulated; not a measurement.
{"formula": "Ti(NO3)4", "space_group": "P2_1/c", "property": "effective masses", "method": {"name": "r²SCAN+rVV10 without spin–orbit coupling or phonons, as the bare bands' conductivity masses, averaged over each edge's carriers at 300 K", "program": "The DFT code and BoltzTraP2 26.3.1"}, "notes": ["A carrier's mass is the harmonic mean over directions.", "The distance to the next band is the least at one k-point, among the states within 0.1 eV of the edge.", "A density-of-states mass gives the effective density of states at 300 K, and can lie under the conductivity mass where a band isn't parabolic.", "Values are capped at 50 mₑ. A heavier mass is only rough, and the interpolation's noise can make it far too light.", "Coordinates of k are in the reciprocal axes of the conventional cell.", "The remaining notes are on the crystal's structure and ground state.", "In a wide-gap oxide of Ti, V, Nb, Ta, Mo or W, the gap in r²SCAN+rVV10 is typically 0 to 15% below the measured edge of absorption, by our tests."], "caution": "Some of these results are doubtful; see the notes after them.", "values": {"electron_mass_mₑ": "over 50", "electron_masses_by_direction_mₑ": {"normal to the bc plane": 34, "along b": "over 50", "along c": "over 50"}, "electron_density_of_states_mass_mₑ": 23, "effective_density_of_conduction_states_at_300_K_per_cm3": 2.8e+21, "conduction_bottom_at": "near k = (0.38, 0, −0.44)", "distance_to_the_next_conduction_band_eV": 0.0, "hole_mass_mₑ": 23, "hole_masses_by_direction_mₑ": {"at 25° from the normal to the bc plane": 16, "at 25° from c": 24, "along b": 35}, "hole_density_of_states_mass_mₑ": 19, "effective_density_of_valence_states_at_300_K_per_cm3": 2.1e+21, "valence_top_at": "near k = (0.14, 0.13, 0.28)", "distance_to_the_next_valence_band_eV": 0.0}, "structure": {"cell": {"a": 7.606, "b": 13.231, "c": 10.017, "beta": 124.67}, "sites": [["Ti", "4e", 0.1763, 0.1717, 0.4583], ["N", "4e", 0.0087, 0.5496, 0.2742], ["N", "4e", 0.142, 0.7448, 0.0623], ["N", "4e", 0.4017, 0.1734, 0.0308], ["N", "4e", 0.4908, 0.0648, 0.6583], ["O", "4e", 0.012, 0.6821, 0.9523], ["O", "4e", 0.0156, 0.0372, 0.3637], ["O", "4e", 0.0926, 0.7375, 0.6648], ["O", "4e", 0.0764, 0.1332, 0.2238], ["O", "4e", 0.0968, 0.0083, 0.8836], ["O", "4e", 0.2891, 0.7171, 0.5705], ["O", "4e", 0.3022, 0.2155, 0.8909], ["O", "4e", 0.334, 0.0835, 0.6684], ["O", "4e", 0.3534, 0.2154, 0.1232], ["O", "4e", 0.3566, 0.5163, 0.7465], ["O", "4e", 0.4637, 0.1061, 0.5299], ["O", "4e", 0.4749, 0.6057, 0.4268]], "relaxed_in": "r²SCAN+rVV10", "starting_structure": "a measured one from the Crystallography Open Database"}, "ground_state": {"method": "r²SCAN+rVV10", "program": "dft", "energy_above_hull_meV_per_atom": 0, "magnetic_order": "none"}, "notes_on_the_results": {"notes": ["Electrons, whose edge lies at a point near k = (0.38, 0, −0.44): 34.3 mₑ normal to the bc plane, 60 along b and 100 along c, with a harmonic mean of 54. Their density-of-states mass, with all bands and valleys, is 23.4 mₑ. At the edge's own wavevector, the next band lies 0.02 eV higher. Among the states within 0.1 eV of the edge, that vertical distance falls to zero.", "The remaining notes are on the crystal's structure and ground state.", "Its volume ends 8% smaller than in the measured structure from which it began. The calculation leaves out thermal and zero-point expansion."], "on_the_method": {"known_error": "We have no test on crystals of molecules or on bands as narrow as its electrons' and holes', whose masses depend strongly on the functional, and whose real carriers often hop as small polarons."}}, "run_times": {"this_property": ["r²SCAN+rVV10 single point with band energies, 5 runs (68 atoms, 12 k-points): from 29 s (bands at 24 k-points) to 6.5 min (bands at 320 k-points) on 16 vCPUs, summing to 15 min.", "BoltzTraP2, band interpolation and Boltzmann transport (68 atoms, 22 bands, 139 irreducible k-points): 5 s on 4 vCPUs (Intel Xeon).", "Together these used 3.9 vCPU-hours."]}}